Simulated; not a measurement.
{"formula": "La8GeAs3Te4", "space_group": "R-3m", "property": "relaxed structure and formation energy", "method": {"name": "r²SCAN+rVV10", "program": "dft"}, "notes": ["A learned potential took the relaxation's first steps, and DFT finished it. No distortion of lower symmetry was looked for, except any that an order of spins or orbitals brings, so the crystal may be unstable against one.", "The values with spin–orbit coupling rest on a further run, with no atom moved. All the others leave it out.", "The hull is built from a list of measured and predicted phases of these elements, in the same method. Most of those were relaxed by a learned potential and then loosely by DFT, which in a few left the potential's cell as it was.", "The states at the Fermi level are averaged over about 0.1 eV.", "A label such as La1 counts that element's sites, in the structure's order.", "Our list of phases has no other structure of this formula, so none was compared."], "values": {"formation_energy_eV_per_atom": -1.813, "energy_above_hull_meV_per_atom": 0, "cohesive_energy_eV_per_atom": 5.38, "band_gap_eV": 0.0, "states_at_fermi_level_per_eV_per_atom": 0.41, "unenhanced_sommerfeld_coefficient_mJ_per_K2_per_mol_of_atoms": 0.97, "density_g_per_cm3": 6.28, "volume_Å3_per_atom": 31.71, "magnetic_order": "none", "formation_energy_with_spin_orbit_eV_per_atom": -1.812, "band_gap_with_spin_orbit_eV": 0.0, "states_at_fermi_level_with_spin_orbit_per_eV_per_atom": 0.41, "dimensions_of_bonding": 3, "is_polar": false, "nearest_neighbours_Å": {"La–Ge": 3.05, "La–As": 3.06, "La–Te": 3.27}, "neighbours": {"La1": "3 As at 3.06 Å and 3 Te at 3.28 Å [LaAs₃Te₃ octahedron, angles 85 to 93°]", "La2": "1 Ge at 3.05 Å, 2 As at 3.07 Å and 3 Te (2 at 3.27 and 1 at 3.29 Å)", "Ge": "6 La at 3.05 Å [octahedron]", "As": "6 La (2 at 3.06 and 4 at 3.07 Å)", "Te1": "6 La at 3.29 Å", "Te2": "6 La (4 at 3.27 and 2 at 3.28 Å)"}, "lowest_mixture_of_other_formulas": [{"formula": "La6GeAs2Te3", "space_group": "C2/m", "share_of_atoms": 0.75, "formation_energy_eV_per_atom": -1.78, "structure_is_from": "Alexandria"}, {"formula": "La2AsTe", "space_group": "R-3m", "share_of_atoms": 0.25, "formation_energy_eV_per_atom": -1.906, "structure_is_from": "Alexandria"}], "energy_above_that_mixture_meV_per_atom": -2}, "structure": {"cell": {"a": 8.89, "c": 22.24}, "sites": [["La", "6c", 0, 0, 0.2585], ["La", "18h", 0.1657, 0.8343, 0.075], ["Ge", "3a", 0, 0, 0], ["As", "9e", 0.5, 0, 0], ["Te", "3b", 0, 0, 0.5], ["Te", "9d", 0.5, 0, 0.5]], "relaxed_in": "r²SCAN+rVV10", "before_relaxation": {"source": "a calculated one from the Alexandria database", "space_group": "R-3m", "cell": {"a": 8.914, "c": 22.354}, "sites": [["La", "6c", 0, 0, 0.2586], ["La", "18h", 0.166, 0.834, 0.0749], ["Ge", "3a", 0, 0, 0], ["As", "9e", 0.5, 0, 0], ["Te", "3b", 0, 0, 0.5], ["Te", "9d", 0.5, 0, 0.5]]}}, "notes_on_the_results": {"notes": ["Through its 3 As and 3 Te, La1 shares edges with 12 La, and corners with 6 La (La–As/Te–La 180°). Through its 2 As and 3 Te, La2 shares edges with 8 La, and corners with 9 La (La–As/Te–La 85 to 180°). That count leaves out Ge.", "The formation energy is relative to double hcp La, diamond Ge, grey As and trigonal Te.", "The relaxed crystal is itself among the listed phases, one from Alexandria.", "No lower state came from starting with parallel spins."], "on_the_method": {"known_error": "On compounds with a large volume per atom in our tests, it missed measured formation enthalpies by 0.06 eV per atom and volumes by 1.7% on average. Its competing phases and elements may have used any of our builds. Put on one zero, their energies agreed within 0.13 meV per atom in nine of ten, but about one magnetic run in fifty ended in another state."}}, "run_times": {"relaxation_and_ground_state": ["The learned potential PET-MAD, first guess at the structure, which DFT may not use (16 atoms): 13 s on 4 vCPUs (AMD EPYC).", "r²SCAN+rVV10 single point, 2 runs (16 atoms): 17 s (4×4×4 k-mesh, light settings) and 24 s (25 k-points, spin-polarised) on 4 vCPUs (AMD EPYC).", "r²SCAN+rVV10 single point, 3 runs (16 atoms): from 12 s (4×4×4 k-mesh, spin-polarised, light settings) to 27 s (432 k-points) on 16 vCPUs (AMD EPYC), summing to 53 s.", "r²SCAN+rVV10 relaxation (16 atoms, 108 k-points, 4 steps): 16 s on 16 vCPUs (AMD EPYC).", "r²SCAN+rVV10 single point with band energies (16 atoms, 98 k-points, bands at 60 k-points): 25 s on 16 vCPUs (AMD EPYC).", "r²SCAN+rVV10 single point with density of states (16 atoms, 50 k-points, 400-point k-mesh for the density of states): 17 s on 16 vCPUs (AMD EPYC).", "r²SCAN+rVV10+SOC single point with density of states (16 atoms, 50 k-points, 400-point k-mesh for the density of states): 66 s on 16 vCPUs (AMD EPYC).", "Together these used 51 vCPU-minutes."]}}